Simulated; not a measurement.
{"fragment": "NiCl2", "formula": "NiCl2", "covered_by": "Cl*, 7 in the cell, or 7.5 a nm²", "face": "NiAl(110)", "about": "Part of a network of reactions for the thermal atomic layer deposition of NiAl on itself. The slab was cut from the crystal at rev-vdW-DF2's lattice (a = 2.881 Å), and is 6.2 Å thick, with its lowest 50% of atoms held and Al and Ni outermost. In rev-vdW-DF2 it had the lowest surface energy of 8 endings of 5 low-index faces that aren't polar, each in its smallest cell, at chemical potentials midway between those of the film's equilibria with its two neighbouring solids. In rev-vdW-DF2's tests of this slab with Cl, CO and an adatom, a finer k-mesh than the energies' moved an energy of adsorption by up to 0.02 eV (1.2%), a wider cell (where the site was the same) by 0.01 eV (1.1%), and more held layers by 0.04 eV (2.9%), where the percentages are of those energies' mean size.", "method": "Plane-wave PAW DFT in our DFT code. rev-vdW-DF2 made the structures and vibrations, from starts that learned potentials proposed, and r²SCAN+rVV10, optB88-vdW and RPBE are single points on those structures. optB88-vdW is close kin to rev-vdW-DF2, so their agreement shows little. RPBE has no dispersion, so it binds large fragments too weakly, to the slab and to each other. A star marks what is adsorbed. Energies are electronic, with no zero-point energy unless they say so. PET-MAD ran with D3 dispersion. The slab is Al32Ni32, with its lowest 32 atoms held, in a cell of 0.94 nm² by 25 Å, with a dipole correction. Its k-mesh is 2×2 shifted for structures and 3×3 for energies, which are extrapolated from a Gaussian smearing of 0.2 eV. Each energy had a search for lower electronic states. rev-vdW-DF2's also tested for a magnet, and the other methods have spin only where it found one. In a bond or a structure the slab's atoms are marked (s) and the layer's (l), and z is from the slab's highest atom under the layer alone. Atoms count as bonded within 1.22 times the sum of their covalent radii plus 0.1 Å, and hollows of different stacking aren't told apart. Wavenumbers are with the slab held still, so by the reduced mass the stretch of a bond to one of its atoms is too low, by up to about half where that atom is much the lighter. The layer is held still too, so the stretch of a heavy atom's bond to one of its light atoms can be several times too low. The layer's copies are spectators, and whatever the equation names is added to them. Every structure has that same count, which stay whole on the slab but are arranged anew, and its energy is taken against the layer alone, as its own search arranged it, which needn't be the lowest way. What is added can squeeze the spectators into the rest of a small cell, which can cost more than on a wide face at this coverage. Only a metal atom that is added, bare or in a complex, may bond to spectators, and not if one of its ligands is their like. Any other bond to one counts as another species, and so as another step. Whether such a layer would form, or last at a process's temperature, isn't tested here.", "the_layer_alone_in_rev-vdW-DF2": {"copies_by_their_bonds": {"Cl to 2 Al and 1 Ni": 7}}, "known_errors": ["Against 9 binding energies of H, O and small molecules on Ru, Rh and Ir, derived from measurements, the mean absolute error was 0.33 eV (29% of the mean size) in rev-vdW-DF2, 0.49 (43%) in r²SCAN+rVV10, 0.33 (29%) in optB88-vdW and 0.29 (25%) in RPBE. In rev-vdW-DF2, all of them were too strong. RPBE's error is mostly that of NH₃ and two alkanes, which it binds too weakly or not at all. In rev-vdW-DF2, 7 differences between them of over 0.2 eV (0.61 on average) were 25% off, and 100% had the right sign. So rev-vdW-DF2 missed our pass mark (0.2 eV and 25%, with differences under 50% off and 85% right in sign). Trends between faces are barely tested. No measured case had a halogen, a precursor or a large ligand, or was on Mo or a compound.", "In all 26 whole reactions that were checked against tabulated enthalpies (of metal halides, carbonyls and RuO₄), all four methods put the way from the gaseous precursor to the film too far uphill, by a mean 1.6 to 1.9 eV a molecule (47% to 57% of the mean size). Their spread doesn't show this error, and how it's shared among the steps is unknown.", "That check is of clean faces. Among spectators only two values were checked, water's binding among O on Ru and CO's barrier to burning among O on Rh (with 0.44 of a layer, against the measured 0.5), and the mean absolute error was 0.18 eV (20% of the mean size) in rev-vdW-DF2, 0.33 (37%) in r²SCAN+rVV10, 0.18 (21%) in optB88-vdW and 0.27 (30%) in RPBE. These are too few for a pass.", "A lower arrangement may exist. A fragment that is no step's reactant has seldom had such a start.", "Of 161 random states and tops on covered faces, a search twice as long from another seed found one lower by over 0.1 eV for 29 (18%), by 1.12 eV at most, and only a higher one for 25. It found one for 1 of the 2 that had none.", "In 14 random cases with no spin in the narrower cells, VASP's r²SCAN+rVV10 gave the saddles' heights over their two ends within 0.008 eV of this program's on average (1.0% of their mean size), and 0.04 eV at worst."], "search": "The learned potential PET-MAD relaxed 56 starts, and then 32 changes to the lowest. The starts brought the free molecule down onto the layer or into a hole in it, or took its poses from the clean face, so a lower form may lie behind a barrier. Some were set aside, as it bonded to a spectator (30 starts). Another learned potential relaxed the lowest again. DFT relaxed 6 of the proposed structures.", "reaction": "NiCl2(g) → NiCl2*", "its_energy_eV": {"covered": {"rev-vdW-DF2": -2.27, "r²SCAN+rVV10": -1.97, "optB88-vdW": -2.27, "RPBE": -0.49, "range": "1.78 eV, 102% of their mean size (0.30 eV without RPBE)", "signs": "agree"}, "clean": {"rev-vdW-DF2": -3.1, "r²SCAN+rVV10": -2.76, "optB88-vdW": -3.09, "RPBE": -2.0}}, "rise_from_the_clean_face_eV": {"rev-vdW-DF2": 0.83, "r²SCAN+rVV10": 0.79, "optB88-vdW": 0.82, "RPBE": 1.51, "range": "0.72 eV, 73% of their mean size (0.04 eV without RPBE)", "signs": "agree"}, "entrance": "PET-MAD pressed the molecule through the layer onto the slab and lifted it off in several ways, and DFT relaxed only the highest point of the lowest one or two, with the height of its centre held and springs that keep its bonds from stretching far, which can raise it. A point whose layer then moved by over 0.8 Å is passed over, so the easiest way in may be lower. It lay 3.8 Å from the slab, and at -0.51 eV against the free molecule in rev-vdW-DF2. So no clear barrier over the gas was seen, but the potential may hide one further in.", "in_rev-vdW-DF2": {"bonded": "Ni to 1 Al and 1 Ni; Cl to 1 Al and 1 Ni; Cl to 1 Al", "bonded_on_the_clean_face": "Ni to 2 Al and 2 Ni; Cl to 1 Al (×2)", "bonds_to_the_slab_Å": {"Ni1–Al(s)": [2.35], "Ni1–Ni(s)": [2.4], "Cl2–Ni(s)": [2.35], "Cl2–Al(s)": [2.76], "Cl3–Al(s)": [2.32]}, "own_bonds_Å": {"Ni1–Cl2": 2.1, "Ni1–Cl3": 2.11}, "bader_charge_e": -1.05, "bader_charges_e": {"Ni1": 0.08, "Cl2": -0.52, "Cl3": -0.62}, "work_function_eV": {"the_layer_alone": 5.04, "with_it": 5.49}, "to_the_nearest_spectators_Å": ["Cl2–Cl(l) 3.07", "Cl2–Cl(l) 3.28", "Cl2–Cl(l) 3.29"], "structure_Å": "Ni1 0.00 0.00 1.69; Cl2 -0.13 2.07 2.02; Cl3 -0.10 -2.03 2.26; Al(s) 1.40 -0.30 -0.17; Ni(s) -1.13 -0.25 -0.41; Al(s) -1.96 2.04 -0.05; Ni(s) 0.49 2.01 -0.24; Al(s) -0.26 -2.59 0.01; Cl(l) -1.80 4.63 1.72; Cl(l) 1.46 4.92 1.72; Cl(l) 3.12 1.61 2.27"}, "doubts": ["Some of these results are doubtful; see the notes after them."], "notes_on_the_results": {"doubts": ["In rev-vdW-DF2 1 of 6 starts of NiCl2* didn't stay as they were. The lowest of those bonded to a spectator, or changed or pushed off one, 0.92 eV above the given state."]}, "run_times": ["a search for a fragment's layers with the learned potential PET-MAD (80 atoms): 1,263 s on 16 vCPUs (AMD EPYC).", "anneals by molecular dynamics, and relaxations with a learned potential, and not DFT (71 atoms): 109 s on one shared H100.", "relaxations with a learned potential, and not DFT, 2 runs (71 to 74 atoms): 2 s each on one shared H100.", "rev-vdW-DF2 relaxation of a slab in our DFT code, 10 runs (71 to 74 atoms): 41 to 710 s each on 16 vCPUs (AMD EPYC, Intel Xeon).", "rev-vdW-DF2 single point on a slab in our DFT code, with a search for lower electronic states, 8 runs (71 to 74 atoms): 23 to 1,993 s each on 16 vCPUs (AMD EPYC, Intel Xeon).", "a search for a fragment's poses with the learned potential PET-MAD (67 atoms): 563 s on 16 vCPUs (AMD EPYC).", "a search for a fragment's poses among spectators with the learned potential PET-MAD (74 atoms): 548 s on 16 vCPUs (Intel Xeon).", "r²SCAN+rVV10 single point on a slab in our DFT code, with a search for lower electronic states, 4 runs (71 to 74 atoms): 117 to 7,483 s each on 16 vCPUs (AMD EPYC, Intel Xeon).", "optB88-vdW single point on a slab in our DFT code, with a search for lower electronic states, 4 runs (71 to 74 atoms): 45 to 594 s each on 16 vCPUs (AMD EPYC, Intel Xeon).", "RPBE single point on a slab in our DFT code, with a search for lower electronic states, 4 runs (71 to 74 atoms): 24 to 2,206 s each on 16 vCPUs (AMD EPYC, Intel Xeon).", "rev-vdW-DF2 force constants of an adsorbate by finite differences in our DFT code (74 atoms): 326 s on 16 vCPUs (Intel Xeon).", "rev-vdW-DF2 relaxation with a molecule's height held in our DFT code, with the learned potential PET-MAD choosing the steps (74 atoms): 354 s on 16 vCPUs (AMD EPYC)."]}